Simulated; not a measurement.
{"formula": "CoSn(BO3)2", "space_group": "R-3", "property": "magnetic ground state among collinear orders", "method": {"name": "r²SCAN+U (U = 2.3 eV on Co)", "program": "dft", "known_error": "On oxides and halides with a U in our tests, it told rightly whether a magnet has a net moment or is an antiferromagnet in 158 of 184, missed measured ordered moments by 0.3 μB on average, and gave an order to 10 of 11 that really have none. Its competing phases and elements may have used one too. Put on one zero, their energies agreed within 0.13 meV per atom in nine of ten, but about one magnetic run in fifty ended in another state."}, "notes": ["The moments are spins alone, and a site's is that within a sphere whose radius is about 0.4 of its atom's shortest bond.", "The values with spin–orbit coupling rest on a further run, with no atom moved and the spins started along c. All the others leave it out.", "In our tests on oxides, the gap in r²SCAN with a U missed measured ones by 0.5 eV on average, and was about as often too wide as too narrow."], "caution": "Some of these results are doubtful; see the notes after them.", "values": {"magnetic_order": "ferromagnetic", "kind_of_order_is_decided_in_this_method": false, "net_moment_μB_per_formula_unit": 3.0, "magnetisation_T": 0.36, "site_moments_μB": {"Co": 2.66}, "with_spin_orbit": {"sizes_of_spin_moments_μB": {"Co": 2.66}, "net_spin_moment_μB_per_formula_unit": 3.0}, "without_it_on_the_same_k_points": {"sizes_of_spin_moments_μB": {"Co": 2.66}, "net_spin_moment_μB_per_formula_unit": 3.0}, "list_of_orders": [{"order": "spins opposed in 2/3 of the Co–Co pairs at 4.73 Å and 2/3 at 5.67 Å", "energy_meV_per_magnetic_atom": -0.1}, {"order": "spins opposed in 2/3 of the Co–Co pairs at 4.73 Å and 1/3 at 5.67 Å", "energy_meV_per_magnetic_atom": -0.1}, {"order": "spins opposed in none of the Co–Co pairs at 4.73 Å and all at 5.67 Å", "energy_meV_per_magnetic_atom": -0.1}, {"order": "parallel spins", "energy_meV_per_magnetic_atom": 0}]}, "measured": ["Measured: saturation moment per atom 0.213 μB (powder, in a saturating field, 1.8 K, saturation magnetization in fields up to 14 T)."], "structure": {"cell": {"a": 4.735, "c": 14.918}, "sites": [["Co", "3a", 0, 0, 0], ["Sn", "3b", 0, 0, 0.5], ["B", "6c", 0, 0, 0.2482], ["O", "18f", 0.0053, 0.2933, 0.2483]], "relaxed_in": "r²SCAN+U (U = 2.3 eV on Co)", "starting_structure": "a calculated one, made by putting other elements into a structure from the Materials Project or the Crystallography Open Database and relaxing it with the learned potential PET-OMat"}, "ground_state": {"method": "r²SCAN+U", "program": "dft", "energy_above_hull_meV_per_atom": 0}, "notes_on_the_results": {"notes": ["By their coarse meshes of k-points, the list's energies can be several meV off.", "The lowest orders that were compared lie within 1 meV per magnetic atom of each other, so in this method the crystal would order only below about 10 K, if at all, unless other pairs of spins couple more strongly.", "The magnetic order is undecided, since the lowest states are too close to rank with confidence. One of them has opposed spins and no net moment, and the values are for another.", "No state is clearly lower than this one, of those found from five collinear starts. The list's distances and energies, per Co, are from rougher runs with fewer k-points, on the structure relaxed from parallel spins. With the full k-points, and relaxed only where that promised a gain, the best other state lies 0.1 meV per Co lower. That is so slight that parallel spins are shown by convention. The list leaves out the state without moments, which lies at +2693.", "The electrons with a U may settle in several states, and this is the lowest that a search found in this cell."]}}